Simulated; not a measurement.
{"formula": "CaHCl", "space_group": "P4/nmm", "property": "electronic permittivity and Born charges", "method": {"name": "HSE06 perturbation theory, with the ions held, on the structure from r²SCAN", "program": "dft", "known_error": "In our tests of HSE06 on 19 crystals without moments, the electronic permittivity was typically 2% from the measured one, and at worst 35% too low."}, "notes": ["The indices and the reflectance, at normal incidence, hold well below the gap and above the vibrations, and the polarisability is by Clausius and Mossotti's relation. A single permittivity is a mean over directions, and the single index and the reflectance follow from the mean electronic permittivity. The principal indices are listed lowest first, and the birefringence is their spread.", "Tensors have x along a and y in the plane of a and b, and a Born tensor is that of the atom at its site's listed position, with a row for each direction of the field.", "The structure's stability wasn't tested in HSE06.", "The remaining notes are on the crystal's structure and ground state.", "The gap in r²SCAN is typically 20 to 30% too narrow, by our tests."], "structure": {"origin_choice": 2, "cell": {"a": 3.806, "c": 6.914}, "sites": [["Ca", "2c", 0.25, 0.25, 0.1914], ["H", "2a", 0.75, 0.25, 0], ["Cl", "2c", 0.25, 0.25, 0.6532]], "relaxed_in": "r²SCAN", "starting_structure": "a calculated one from the Materials Project"}, "values": {"electronic_permittivity": 3.48, "refractive_index": 1.87, "principal_refractive_indices": [1.861, 1.869, 1.869], "birefringence": 0.008, "reflectance_below_the_gap": 0.091, "electronic_polarisability_Å3_per_formula_unit": 5.41, "electronic_permittivity_tensor": [[3.49, 0, 0], [0, 3.49, 0], [0, 0, 3.46]], "born_charges_e": [{"site": "Ca", "mean": 2.24, "tensor": [[2.28, 0, 0], [0, 2.28, 0], [0, 0, 2.16]]}, {"site": "H", "mean": -0.93, "tensor": [[-0.95, 0, 0], [0, -0.95, 0], [0, 0, -0.9]]}, {"site": "Cl", "mean": -1.31, "tensor": [[-1.33, 0, 0], [0, -1.33, 0], [0, 0, -1.26]]}]}, "ground_state": {"method": "r²SCAN", "program": "dft", "energy_above_hull_meV_per_atom": 0, "magnetic_order": "none"}, "run_times": {"this_property": ["HSE06 single point (6 atoms, 36 k-points): 5 s on 16 vCPUs (Intel Xeon).", "HSE06 DFPT permittivity and Born charges with their ground state (6 atoms, 36 k-points, further k-points of its own for the field's response): 18 s on 16 vCPUs (Intel Xeon).", "Together these used 6.1 vCPU-minutes."]}}